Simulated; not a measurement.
{"formula": "Ca4EuO(BO3)3", "space_group": "Cm", "property": "band gap and magnetic moments under pressure", "method": {"name": "r²SCAN, from cells of slightly less and more volume with the shape and atoms relaxed, at 0 K", "program": "dft", "known_error": "In our tests of r²SCAN on nine mostly stiff crystals without moments, the gap's dE/d ln V was on average 1.0 eV from the measured one and its dE/dP 7 meV per GPa, though a soft crystal's error per GPa can be many times that, and those tests say nothing of a magnet's slopes."}, "notes": ["The remaining notes are on the crystal's structure and ground state.", "r²SCAN puts Eu's filled 4f levels too high, which narrows the gap of a compound of divalent Eu or closes it, and its volume can be 5% too small. It also binds trivalent Eu too weakly, by about 0.6 eV for each Eu atom beyond its usual error, in our test against measurement.", "Beside the open 4f shell of trivalent Ce, Eu or Yb, the gap in r²SCAN usually opens at the 4f levels, and was 4 to 8 times too narrow in our tests on five oxides.", "r²SCAN can choose the wrong magnetic order, or give one to a crystal that really has none."], "caution": "Some of these results are doubtful; see the notes after them.", "structure": {"cell": {"a": 8.057, "b": 16.033, "c": 3.567, "beta": 101.4}, "sites": [["Ca", "4b", 0, 0.113, 0], ["Ca", "4b", 0.1246, 0.3168, 0.3321], ["Eu", "2a", 0.3587, 0, 0.6734], ["B", "2a", 0.7336, 0, 0.3737], ["B", "4b", 0.3123, 0.194, 0.7569], ["O", "2a", 0.1841, 0, 0.0874], ["O", "2a", 0.5586, 0, 0.2772], ["O", "4b", 0.1552, 0.17, 0.5595], ["O", "4b", 0.3283, 0.2687, 0.9503], ["O", "4b", 0.32, 0.4255, 0.4212], ["O", "4b", 0.4523, 0.1442, 0.756]], "relaxed_in": "r²SCAN", "starting_structure": "a calculated one from the Open Quantum Materials Database"}, "values": {"gap_slope_with_pressure_meV_per_GPa": 6.2, "gap_slope_with_log_volume_eV": -0.65, "least_direct_gap_slope_with_log_volume_eV": -1.05, "log_moment_slope_with_log_volume": 0.12, "hydrostatic_bulk_modulus_GPa": 105}, "ground_state": {"method": "r²SCAN", "program": "dft", "energy_above_hull_meV_per_atom": 0, "band_gap_eV": 0.61, "magnetic_order": "ferromagnetic", "kind_of_order_is_decided_in_this_method": false}, "notes_on_the_results": {"notes": ["With 2% less and more volume (steps of 0.02 in ln V), and the shape and atoms relaxed, in the same magnetic order, the pressure changes by +2.19 and −2.00 GPa, which is a bulk modulus of 105 GPa. Each 1% of volume changes a by 0.31%, b by 0.35% and c by 0.34%, and the angles too.", "The r²SCAN gap changes by +13 meV when squeezed and by −13 meV when stretched, so dE/d ln V is −0.65 eV and dE/dP is 6.2 meV per GPa.", "The least direct gap changes by +21 meV when squeezed and by −21 meV when stretched, so its dE/d ln V is −1.05 eV and its dE/dP is 10.0 meV per GPa.", "The integral of the spin density's size, which is 0.35 μB per atom, changes by −0.24% when squeezed and by +0.26% when stretched, so d ln m/d ln V is 0.12. The net moment doesn't change.", "A slope of under 1 eV in the volume is within the method's error, so even its sign is unsure.", "The remaining notes are on the crystal's structure and ground state.", "Its Eu has a moment of about 6 μB, which marks it as trivalent, or nearly so. The real trivalent ion has no moment in its ground state, since its orbital moment, which is left out here, cancels its spin. r²SCAN also puts its one empty majority-spin 4f level at or just above the Fermi level, which closes any real gap or makes it far too narrow.", "The magnetic order is undecided, since the lowest states are too close to rank with confidence."]}, "run_times": {"this_property": ["r²SCAN relaxation in a fixed cell, 7 runs (18 atoms, 192 k-points, spin-polarised): from 54 s (3 steps) to 1.8 min (5 steps) on 16 vCPUs (AMD EPYC), summing to 8.4 min.", "r²SCAN single point with band energies, 3 runs (18 atoms, 192 k-points, spin-polarised): from 41 s (bands at 52 k-points) to 52 s (bands at 65 k-points) on 16 vCPUs (AMD EPYC), summing to 2.3 min.", "Together these used 2.9 vCPU-hours."]}}